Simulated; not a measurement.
{"film": "amorphous In–Ga–Zn oxide (In:Ga:Zn = 5:1:3)", "defect": "a proton", "series": "Protons in whole cells of amorphous In–Ga–Zn oxides, from film to film", "method": "Plane-wave PAW DFT in our DFT code, at the one k-point (¼, ¼, ¼) and at the film's own fixed lattice. r²SCAN found the structures, with the middle of a smooth cutoff at 330 eV in the searches and then at 540 eV. HSE06, DD-PBE0 and HISS are single points at those structures, at 510 eV. DD-PBE0 has 1/ε∞ = 0.255 of exact exchange, by the film's calculated ε∞, and HISS is a double range-separated hybrid. An even number of electrons was relaxed without spin, and then tested for a lower magnetic state in r²SCAN, but not in the hybrids. \"HSE06, relaxed\" has each structure converged again in HSE06. The search alone was at the k-point (½, ½, ½). A site is named by the metals about its O in the perfect film. The proton was relaxed from three starts on every O, and from more on the lower ones, with no anneal of the film. The hydride was relaxed in holes throughout the cell, and again about the lowest. A minimum or a hop wasn't kept if its atoms that move over 0.5 Å are 20 or more, and form a chain across the cell, and so join their own images. A glass can relax for good when it's disturbed. So at low or limiting minima the defect was undone and the film relaxed, and any gain of over 0.05 eV was added back there, and at each minimum that is nearer to that film than to the first. That test can miss a gain, so a low site may still owe some of its depth to one. It can also find a gain that a form hadn't taken, which puts that form too high. At −1, H was also searched throughout the cell as a hydroxyl beside two electrons that metals trap, mostly by drawing two metals together as the O between them made way. That search was at (¼, ¼, ¼), and passed over any form whose undoing left the glass itself lower. Each such form has its own correction for images. It had no hops, so how fast it arises is unknown. Hops between those minima were then tried in rounds, the likeliest to carry the flow first, by nudged elastic bands or from guessed saddles, and each saddle was converged and relaxed down both sides. It gets the lesser of their gains, and lies no lower than either. A converged elastic band also joins its own ends, at its top, and a low one that failed to was run longer, with twice the images. A band can step over a narrow saddle or a gain, or pass through a minimum or a hop that spans the cell, and so may join its ends too low. The search paired only minima whose O lie within 3.5 Å in the perfect film, and tried at most two hops between two O. But the film can shift two O together, so a last stage also allowed pairs whose O lie further apart, and any hop that was guessed to be low. It tried those that were likely to lower the way across, in up to six rounds. The long-range barrier is the top of the lowest way that was found from a site to its own periodic image, over the cell's lowest site, without the zero-point energy. The diffusivity D is that of one defect in equilibrium on the whole periodic network, as the mean of three axes. The search aims at the lowest way in any direction, so D is often that of one channel, which repeats from cell to cell. Rates are from harmonic transition-state theory with quantum modes and no thermal expansion, times Skodje and Truhlar's tunnelling factor for a parabolic barrier. A prefactor is one saddle's rate divided by exp(−barrier/kT), so it includes the zero-point energy, which the barrier leaves out. Every method's rate has r²SCAN's prefactor, in which any other mode within 15 cm⁻¹ of zero counts as 15. The modes are the whole cell's, at the search's settings. A site's share of the time includes its vibrations' free energy, and a rate from the lowest site counts only for that site's share. Only the sites and saddles that matter most were converged at 540 eV, and have their own hybrids and modes. The rest keep the search's energies, moved as those moved on average, though a hybrid can reorder them by a few tenths of an eV. A linear fit of ours, of the hybrids' energies to interatomic distances, then picked any further minima of charge +1 that a hybrid might put under the lowest, and up to three of those were converged too. One was passed over if it lay in another relaxed film, or if its own or a neighbour's undoing showed a gain in r²SCAN, or by that fit one of over half its depth in a hybrid. No value is the fit's. It also picked saddles to converge, where their assumed heights made a hybrid's way across seem too low or too high. A step's free energy is never taken as lower than that of either end. Where unconverged minima more than halved D in that way, the weightiest were converged too. A missed hop would make D too low, and a missed deeper site too high. A real film also has rarer and deeper sites than one cell, and other defects that trap, so fewer defects should move more slowly there. A formation energy has the Fermi level at the same method's conduction edge, with the atoms at rest, counts O from ½O₂ and H from ½H₂, and has Kumagai and Oba's correction for a charge's images, as the mean over the cell's converged structures at that charge. The level is the Fermi level at which the lowest forms that were found at the two charges tie, wherever they lie in the cell. It's counted from that edge, so one in the gap is negative. D at the edge is for the Fermi level at the conduction edge, if the proton freely becomes the cell's lowest hydride or, where that was searched, its lowest hydroxyl beside two trapped electrons, which are assumed not to move. It counts H's own three modes in each. A hydride can in fact hop, which may raise it by several decades where the (+1/−1) level is in the gap, while a lower form at −1 would lower it. In, Ga and Zn count as bonded to O within 2.65, 2.35 and 2.5 Å, and to H within 2.45, 2.2 and 2.25. A bond to O is broken or made if it passes that by 0.15 Å on both sides.", "film's_making": "The film is modelled by 6 cubic, periodic and stoichiometric cells of 168 atoms, with no surface and no hydrogen of their own. A learned potential cooled each from a melt, at 10 K/ps from 1,900 to 700 K, at no pressure. 2 more of this film's cells were dropped for beginning to crystallise. r²SCAN relaxed the cells to zero pressure, though a cube keeps a shear stress of about 1 GPa, and aged them: it put a vacancy (neutral, and +2) or a proton at each O, or a hydride beside each metal atom, relaxed, undid that and relaxed again, and kept any form that was over 0.04 eV lower with no O–O or metal–metal bond. A wider search can still find lower ones. A sputtered or ALD film isn't made so, and its structure may differ.", "known_errors": "In six cells of different compositions, r²SCAN's search went on with more starts at every O and about 70% more hops, but within its limits on which minima it pairs. That moved the barrier by at most 0.04 eV (3%), and D at 300 °C by at most 0.4 of a decade. An anneal by a learned potential, of 32 ps at up to 900 K, then led to a deeper site in two, by 0.12 and 0.18 eV (9 and 15% of the barrier, and about a decade in D), or in all six, by up to 0.5, if changes that span the cell count. In 14 cells the lowest site and the two weightiest saddles were converged again in a cell eight times as large, in r²SCAN at the lower cutoff and with no new search. The heights of 27 saddles moved by 0.12 eV (root mean square; 9% of the mean barrier), and by up to 0.3, while 1 didn't converge. None of those cells was of lowered density. Some of a site's depth in a hybrid may be a gain of the film's that r²SCAN lacks. The remaining tests were of single hops in such films. At the full cutoff and with opposite finite differences, 12 hops' r²SCAN prefactors moved by 0.08 of a decade (root mean square; 20%), but the harmonic approximation itself wasn't tested. At the same structures, 31 r²SCAN barriers differed in VASP by 0.05 eV (root mean square; 6%). Against the RPA at the same structures, 36 barriers of defects with H were on average 12% lower in r²SCAN, and 7 to 8% in HSE06 and DD-PBE0, while HISS's scattered by 12%. For 24 of bare vacancies, the root mean square difference was 5% in HSE06 and DD-PBE0, 10% in r²SCAN and 14% in HISS.", "lab_check": "For H⁺ in crystalline In₂O₃, HSE06's diffusivity at 450 °C was 6 times the measured one, within our bar of 30 times, but its activation energy was 44% (0.21 eV) too high, which misses our bar of 25%. In amorphous InGaZnO₄, HSE06's diffusivity (a geometric mean of eight cells) was off from four measured ones by a factor of 12 (from the logarithms' root mean square), within the bar of 30, being about 12 times too low at 100 °C and 19 times too high at 400. Its activation energy was 54% (0.44 eV) over the slope through those four, which misses the bar of 25%, and the other methods' were 46 to 68% over. The search was widened after the first comparison, in which HSE06 had a factor of 14 and 61%. The four are from one study, by way of a later paper's figure, of films rich in H whose ratio we took to be 1:1:1, and don't lie on one line: deuterium's slope up to 200 °C is 0.89 eV, and H's from 300 °C is 1.29. In crystalline ZnO, where we set no bar as measured slopes disagree, HSE06's diffusivity at 300 °C was about 85 times two measured ones, which traps may lower. Models of films' anneals and transistors' drift that were built on like calculations have missed their tests against measurements.", "cell": {"name": "cell 3", "atoms": "In40 Ga8 Zn24 O96", "side_Å": 12.96, "film's_density_g/cm³": 6.31, "defects_per_cm³": "5e+20"}, "search": "432 relaxations and 360 tried hops gave 301 minima and 275 saddles that were kept. Of those, 6 sites and 10 tops were converged at 540 eV and kept, which in r²SCAN at 300 °C have 99% of the defect's time and 65% of the resistance. The main ones are given.", "lowest_sites": [{"site": "O 135 (InZn2)", "hydrogen": [{"nearest_O_Å": 0.969, "next_O_Å": 2.46, "between_those_O_Å": 3.23, "nearest_O's_metals": "Zn at 2.25 Å (5 O), In at 2.33 Å (6 O), In at 2.48 Å (5 O)", "Bader_charge_e": 0.56}], "film's_change": {"furthest_move": "Zn by 1.48 Å", "move_over_0.5_Å": "1 Zn", "bonds_broken": "2 Zn–O", "bonds_made": "1 In–O and 3 Zn–O"}, "over_the_lowest_eV": {"r²SCAN": 0.0, "HSE06": 0.0, "DD-PBE0": 0.0, "HISS": 0.0, "HSE06, relaxed": 0.0}, "share_of_the_defect's_time_in_r²SCAN": {"100 °C": "26%", "400 °C": "15%"}}, {"site": "O 135 (InZn2)", "hydrogen": [{"nearest_O_Å": 0.968, "next_O_Å": 2.52, "between_those_O_Å": 3.29, "nearest_O's_metals": "In at 2.36 Å (6 O), In at 2.38 Å (5 O)", "Bader_charge_e": 0.55}], "film's_change": {"furthest_move": "Zn by 0.89 Å", "move_over_0.5_Å": "1 Zn", "bonds_broken": "1 Zn–O", "bonds_made": "1 Zn–O"}, "over_the_lowest_eV": {"r²SCAN": 0.04, "HSE06": 0.07, "DD-PBE0": 0.07, "HISS": 0.07, "HSE06, relaxed": 0.07}, "share_of_the_defect's_time_in_r²SCAN": {"100 °C": "40%", "400 °C": "36%"}}, {"site": "O 135 (InZn2)", "hydrogen": [{"nearest_O_Å": 0.968, "next_O_Å": 2.5, "between_those_O_Å": 3.29, "nearest_O's_metals": "Zn at 2.22 Å (5 O), In at 2.38 Å (6 O), In at 2.46 Å (5 O)", "Bader_charge_e": 0.55}], "film's_change": {"furthest_move": "Zn by 0.90 Å", "move_over_0.5_Å": "1 Zn", "bonds_broken": "1 Zn–O", "bonds_made": "2 Zn–O"}, "over_the_lowest_eV": {"r²SCAN": 0.06, "HSE06": 0.1, "DD-PBE0": 0.1, "HISS": 0.14, "HSE06, relaxed": 0.1}, "share_of_the_defect's_time_in_r²SCAN": {"100 °C": "30%", "400 °C": "34%"}}], "lowest_way_across_in_r²SCAN": {"steps": 17, "sites": "O 142 (In3), O 116 (In2Zn), O 135 (InZn2), O 155 (In3Zn), O 101 (In2Zn2), O 102 (In3), O 142 (In3)"}, "limiting_steps": [{"step": "the proton moves to another O", "top": "a saddle", "sites": ["InGaZn", "In3Zn"], "H_moves_Å": 1.37, "film's_change": {"furthest_move": "Zn by 0.43 Å", "bonds_broken": "1 Zn–O", "bonds_made": "1 Zn–O"}, "hydrogen": [{"nearest_O_Å": 1.24, "next_O_Å": 1.26, "between_those_O_Å": 2.49, "nearest_O's_metals": "Zn at 2.05 Å (4 O), Ga at 2.17 Å (5 O), In at 2.23 Å (5 O)", "Bader_charge_e": 0.6}], "atoms_within_3.5_Å_of_the_moving_H_xyz": "H 0.00 0.00 0.00; O -0.35 0.15 -1.18; O 0.57 -0.13 1.12; Zn -2.15 -0.53 -0.49; In 2.17 -0.85 -0.26; O 2.01 1.28 -0.48; O -1.37 -2.07 0.48; In 1.23 1.96 1.35; Ga 1.08 1.53 -2.07; O -1.00 2.50 1.16; O 1.33 -2.53 -1.01; In 0.22 -1.15 2.95; Ga -0.39 -3.07 -0.71; In -0.98 -0.33 -3.26; O -3.36 0.30 0.84", "imaginary_wavenumber_cm⁻¹": 1214, "over_the_lowest_site_eV": {"r²SCAN": 1.4, "HSE06": 1.46, "DD-PBE0": 1.48, "HISS": 1.65, "HSE06, relaxed": 1.46}, "prefactor_from_r²SCAN's_lowest_site_THz": {"100 °C": 3800.0, "200 °C": 1100.0, "300 °C": 520.0, "400 °C": 320.0}, "share_of_the_network's_resistance_in_r²SCAN": {"100 °C": "20%", "400 °C": "7%"}}, {"step": "the proton moves to another O", "top": "a saddle", "sites": ["In3", "In3"], "H_moves_Å": 2.0, "film's_change": {"furthest_move": "In by 0.41 Å", "bonds_made": "1 In–O"}, "hydrogen": [{"nearest_O_Å": 1.206, "next_O_Å": 1.23, "between_those_O_Å": 2.41, "nearest_O's_metals": "In at 2.13 Å (6 O), In at 2.17 Å (5 O), In at 2.23 Å (6 O)", "Bader_charge_e": 0.59}], "atoms_within_3.5_Å_of_the_moving_H_xyz": "H 0.00 0.00 0.00; O 0.00 0.03 1.21; O -0.31 0.18 -1.18; In -2.05 0.25 0.36; In 1.77 0.64 -1.26; O 2.04 -1.48 -0.59; In 1.20 -1.69 1.61; O 1.64 2.32 0.04; O -2.41 -1.53 -0.50; In 1.24 1.58 2.09; O -1.80 2.31 0.12; O -0.43 -3.00 1.46; In -0.71 -0.12 -3.30; O 2.81 0.18 1.91; Zn -0.04 3.43 0.07", "imaginary_wavenumber_cm⁻¹": 893, "over_the_lowest_site_eV": {"r²SCAN": 1.34, "HSE06": 1.45, "DD-PBE0": 1.46, "HISS": 1.63, "HSE06, relaxed": 1.44}, "prefactor_from_r²SCAN's_lowest_site_THz": {"100 °C": 740.0, "200 °C": 330.0, "300 °C": 200.0, "400 °C": 140.0}, "share_of_the_network's_resistance_in_r²SCAN": {"100 °C": "16%", "400 °C": "13%"}, "sets_the_barrier_in": ["r²SCAN"]}, {"step": "the proton moves to another O", "top": "a saddle", "sites": ["In3", "In4"], "H_moves_Å": 2.37, "film's_change": {"furthest_move": "In by 0.32 Å"}, "hydrogen": [{"nearest_O_Å": 1.151, "next_O_Å": 1.29, "between_those_O_Å": 2.44, "nearest_O's_metals": "In at 2.12 Å (5 O), In at 2.16 Å (5 O), In at 2.49 Å (6 O)", "Bader_charge_e": 0.59}], "atoms_within_3.5_Å_of_the_moving_H_xyz": "H 0.00 0.00 0.00; O -0.56 -0.80 0.60; O 0.67 0.76 -0.80; In -0.26 -1.02 -1.86; In 0.34 0.31 2.22; O 2.24 -0.07 1.52; O 1.55 -1.85 -1.27; In 2.71 -0.20 -0.60; In 0.41 2.81 -0.26; O -0.13 2.35 1.78; In -1.74 -2.56 0.72; O -2.90 1.67 -0.69; O -2.25 -0.58 -2.52", "imaginary_wavenumber_cm⁻¹": 618, "over_the_lowest_site_eV": {"r²SCAN": 1.35, "HSE06": 1.36, "DD-PBE0": 1.38, "HISS": 1.43, "HSE06, relaxed": 1.35}, "prefactor_from_r²SCAN's_lowest_site_THz": {"100 °C": 150.0, "200 °C": 69.0, "300 °C": 42.0, "400 °C": 30.0}, "share_of_the_network's_resistance_in_r²SCAN": {"100 °C": "13%", "400 °C": "8%"}}, {"step": "the proton turns on its O", "top": "a saddle", "sites": ["In2Zn2"], "H_moves_Å": 2.2, "film's_change": {"furthest_move": "Zn by 0.76 Å", "move_over_0.5_Å": "1 Zn, 1 O and 1 In", "bonds_broken": "2 Zn–O", "bonds_made": "1 In–O and 1 Zn–O"}, "hydrogen": [{"nearest_O_Å": 0.967, "next_O_Å": 1.99, "between_those_O_Å": 2.83, "nearest_O's_metals": "In at 2.17 Å (6 O), Zn at 2.24 Å (5 O), In at 2.26 Å (6 O)", "Bader_charge_e": 0.53}], "atoms_within_3.5_Å_of_the_moving_H_xyz": "H 0.00 0.00 0.00; O -0.79 -0.44 0.35; Zn 0.99 0.96 -1.35; O 1.99 -0.08 -0.03; O 0.27 2.12 0.35; In 0.70 -1.32 1.67; In -1.97 1.48 0.39; Zn -1.73 -0.95 -1.61; O -0.18 -0.08 -2.57; O 1.51 -2.76 0.37; O -3.21 -0.01 -0.72; In 0.46 2.07 2.54; O 0.79 0.02 3.25; O -1.90 2.24 -1.63; O -1.22 -2.90 -1.25; O -1.58 1.84 2.39", "over_the_lowest_site_eV": {"r²SCAN": 1.31, "HSE06": 1.42, "DD-PBE0": 1.43, "HISS": 1.54, "HSE06, relaxed": 1.4}, "share_of_the_network's_resistance_in_r²SCAN": {"100 °C": "6%", "400 °C": "5%"}, "sets_the_barrier_in": ["HSE06", "DD-PBE0", "HISS", "HSE06, relaxed"]}], "long-range_barrier_eV": {"r²SCAN": 1.34, "HSE06": 1.42, "DD-PBE0": 1.43, "HISS": 1.54, "HSE06, relaxed": 1.4}, "its_range_across_methods": {"eV": 0.2, "percent_of_their_mean": 14}, "that_barrier_plus_the_lowest_site's_formation_energy_eV": {"r²SCAN": -0.19, "HSE06": 0.01, "DD-PBE0": 0.33, "HISS": 0.42, "HSE06, relaxed": 0.05}, "level_(+1/−1)_between_the_lowest_forms,_with_H⁻_alone_at_−1,_from_the_conduction_edge_eV": {"r²SCAN": 1.44, "HSE06": 1.31, "DD-PBE0": 0.99, "HISS": 0.97, "HSE06, relaxed": 1.27}, "that_level_with_the_lower_of_H⁻_and_a_hydroxyl_beside_two_trapped_electrons_eV": {"r²SCAN": 1.13, "HSE06": 1.07, "DD-PBE0": 0.77, "HISS": 0.84, "HSE06, relaxed": 1.0}, "methods_agree_on_that_one's_sign": true, "note_on_it": "In r²SCAN and HSE06 it rests on a shallow trap, whose electrons the band may take in a larger cell.", "diffusivity": {"100 °C": {"log10_of_D_in_cm²/s": {"r²SCAN": -17.9, "HSE06": -18.4, "DD-PBE0": -18.6, "HISS": -20.2, "HSE06, relaxed": -18.4}, "range_in_decades": 2.3, "log10_of_D_at_the_edge": "the same", "proton's_over_deuteron's_in_r²SCAN": 3.6}, "200 °C": {"log10_of_D_in_cm²/s": {"r²SCAN": -14.5, "HSE06": -15.0, "DD-PBE0": -15.1, "HISS": -16.3, "HSE06, relaxed": -14.9}, "range_in_decades": 1.8, "log10_of_D_at_the_edge": "the same", "proton's_over_deuteron's_in_r²SCAN": 2.8}, "300 °C": {"log10_of_D_in_cm²/s": {"r²SCAN": -12.3, "HSE06": -12.7, "DD-PBE0": -12.8, "HISS": -13.8, "HSE06, relaxed": -12.6}, "range_in_decades": 1.5, "log10_of_D_at_the_edge": "the same", "proton's_over_deuteron's_in_r²SCAN": 2.4}, "400 °C": {"log10_of_D_in_cm²/s": {"r²SCAN": -10.7, "HSE06": -11.1, "DD-PBE0": -11.2, "HISS": -12.1, "HSE06, relaxed": -11.1}, "range_in_decades": 1.3, "log10_of_D_at_the_edge": "the same", "proton's_over_deuteron's_in_r²SCAN": 2.1}}, "Arrhenius_fit_of_D": {"activation_energy_eV": {"r²SCAN": 1.18, "HSE06": 1.22, "DD-PBE0": 1.23, "HISS": 1.35, "HSE06, relaxed": 1.21}, "log10_of_D0_in_cm²/s": {"r²SCAN": -1.9, "HSE06": -2.0, "DD-PBE0": -2.0, "HISS": -1.9, "HSE06, relaxed": -2.0}}, "notes": ["The defect was undone at 46 minima of charge +1, and the film gained under 0.05 eV at each.", "At 1 of these sites and saddles the modes failed, or didn't suit a minimum or a saddle, so the others' stand in."], "run_times": ["rough r²SCAN relaxations of a search, in our DFT code, 52 runs (168 atoms): 42 to 238 s each on 4 vCPUs (AMD EPYC, Intel Xeon).", "rough r²SCAN searches for saddles, from guesses or nudged elastic bands, with their descents, in our DFT code, 120 runs (169 atoms): 802 to 4,166 s each on 4 vCPUs (AMD EPYC, Intel Xeon).", "r²SCAN relaxation and single point, in our DFT code, 6 runs (169 atoms): 12 to 16 s each on one H200.", "single points in HSE06, DD-PBE0, HISS, with the search for lower states, in our DFT code, 15 runs (169 atoms): 37 to 63 s each on one H200.", "HSE06 relaxation and single point, in our DFT code, 6 runs (169 atoms): 21 to 22 s each on one H200.", "the whole cell's rough r²SCAN force constants, by finite differences, in our DFT code, 15 runs (169 atoms): 117 to 147 s each on one H200.", "single points in HSE06, DD-PBE0, HISS, with the search for lower states, in our DFT code (169 atoms): 41 s on one H100.", "r²SCAN saddle search and single point, in our DFT code, 10 runs (169 atoms): 13 to 20 s each on one H200.", "HSE06 saddle search and single point, in our DFT code, 10 runs (169 atoms): 27 to 38 s each on one H200.", "the whole cell's rough r²SCAN force constants, by finite differences, in our DFT code (169 atoms): 148 s on one H100.", "the molecule H₂ in each method, in our DFT code (2 atoms): 44 s on one H200."]}